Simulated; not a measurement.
{"formula": "Li4Al3Ge3O12I", "space_group": "P-43n", "property": "Raman spectrum", "method": {"name": "harmonic modes at Γ, from force constants, Born charges and Raman tensors by perturbation theory in r²SCAN, with Placzek's formula for a powder's areas at 532 nm and 300 K, off resonance", "program": "The DFT code, with our own scripts for the modes, their symmetries and their areas", "known_error": "In our tests on 40 insulators, half of 110 measured Raman lines were met within 1.4%, and nine in ten within 7%; the line of largest area was the one that is measured strongest in 8 of 10 crystals (whose spectra we took from memory), and no efficiency was set against a measured one."}, "notes": ["Strongest means of largest area. Widths aren't calculated, and a narrow line may stand taller.", "Only a few kinds of bond are examined in naming a mode's motion, so it may also stretch others.", "Polar modes are given at their transverse frequencies, with only the Raman area that is scattered within about 15 cm⁻¹ of those. Their longitudinal and oblique waves scatter at other frequencies, and are left out of the lines, the total and the shares.", "Stability away from Γ wasn't calculated.", "The values leave out spin–orbit coupling.", "The remaining notes are on the crystal's structure and ground state.", "The gap in r²SCAN is typically 20 to 30% too narrow, by our tests.", "With spin–orbit coupling a gap in r²SCAN is usually too narrow, so it needn't be nearer the real one than the gap without."], "caution": "The crystal's structure or ground state is in some doubt; see the notes after the results.", "values": {"lines_allowed_by_symmetry": 32, "strongest_line_cm-1": 521, "strongest_line_percent_of_area": 53, "strongest_line_efficiency_1e-9_per_cm_per_sr": 81, "total_efficiency_1e-9_per_cm_per_sr": 150, "lines": [{"frequency_cm-1": 63, "symmetry": "T2", "area_percent_of_strongest": "<1", "kinetic_energy_and_motion": "I 79%"}, {"frequency_cm-1": 109, "symmetry": "T2", "area_percent_of_strongest": "<1", "kinetic_energy_and_motion": "Ge 46%, O 39%"}, {"frequency_cm-1": 150, "symmetry": "T2", "area_percent_of_strongest": "<1", "kinetic_energy_and_motion": "Ge 48%, O 45%"}, {"frequency_cm-1": 151, "symmetry": "E", "area_percent_of_strongest": 1, "kinetic_energy_and_motion": "Ge 46%, O 43%"}, {"frequency_cm-1": 167, "symmetry": "T2", "area_percent_of_strongest": "<1", "kinetic_energy_and_motion": "O 61%, Al 17%"}, {"frequency_cm-1": 247, "symmetry": "A1", "area_percent_of_strongest": "<1", "kinetic_energy_and_motion": "O 70%, Li 30%"}, {"frequency_cm-1": 248, "symmetry": "T2", "area_percent_of_strongest": "<1", "kinetic_energy_and_motion": "Li 58%, O 29%"}, {"frequency_cm-1": 249, "symmetry": "E", "area_percent_of_strongest": "<1", "kinetic_energy_and_motion": "O 75%"}, {"frequency_cm-1": 268, "symmetry": "T2", "area_percent_of_strongest": 3, "kinetic_energy_and_motion": "O 60%, Li 24%"}, {"frequency_cm-1": 280, "symmetry": "T2", "area_percent_of_strongest": 8, "kinetic_energy_and_motion": "O 76%"}, {"frequency_cm-1": 318, "symmetry": "T2", "area_percent_of_strongest": 1, "kinetic_energy_and_motion": "O 33%, Li 33%, Al 22%"}, {"frequency_cm-1": 324, "symmetry": "E", "area_percent_of_strongest": 1, "kinetic_energy_and_motion": "O 56%, Li 32%"}, {"frequency_cm-1": 326, "symmetry": "A1", "area_percent_of_strongest": 17, "kinetic_energy_and_motion": "Li 68%, O 32%"}, {"frequency_cm-1": 341, "symmetry": "E", "area_percent_of_strongest": "<1", "kinetic_energy_and_motion": "Li 54%, O 36%"}, {"frequency_cm-1": 354, "symmetry": "T2", "area_percent_of_strongest": 2, "kinetic_energy_and_motion": "O 32%, Al 27%, Li 26%"}, {"frequency_cm-1": 363, "symmetry": "T2", "area_percent_of_strongest": 4, "kinetic_energy_and_motion": "O 40%, Li 29%, Ge 18%"}, {"frequency_cm-1": 394, "symmetry": "E", "area_percent_of_strongest": "<1", "kinetic_energy_and_motion": "Li 70%, O 23%"}, {"frequency_cm-1": 410, "symmetry": "T2", "area_percent_of_strongest": "<1", "kinetic_energy_and_motion": "Li 45%, O 26%, Al 25%"}, {"frequency_cm-1": 424, "symmetry": "T2", "area_percent_of_strongest": "<1", "kinetic_energy_and_motion": "Li 62%, O 22%"}, {"frequency_cm-1": 470, "symmetry": "E", "area_percent_of_strongest": "<1", "kinetic_energy_and_motion": "O 48%, Li 28%, Al 18%"}, {"frequency_cm-1": 521, "symmetry": "A1", "area_percent_of_strongest": 100, "kinetic_energy_and_motion": "O 97%"}, {"frequency_cm-1": 540, "symmetry": "E", "area_percent_of_strongest": "<1", "kinetic_energy_and_motion": "O 83%"}, {"frequency_cm-1": 589, "symmetry": "E", "area_percent_of_strongest": "<1", "kinetic_energy_and_motion": "O 66%, Al 27%"}, {"frequency_cm-1": 618, "symmetry": "T2", "area_percent_of_strongest": 3, "kinetic_energy_and_motion": "O 55%, Al 29%, Ge 16%"}, {"frequency_cm-1": 649, "symmetry": "T2", "area_percent_of_strongest": "<1", "kinetic_energy_and_motion": "O 48%, Al 37%"}, {"frequency_cm-1": 674, "symmetry": "T2", "area_percent_of_strongest": 7, "kinetic_energy_and_motion": "O 53%, Al 33%"}, {"frequency_cm-1": 816, "symmetry": "T2", "area_percent_of_strongest": "<1", "kinetic_energy_and_motion": "O 80%; stretches Al–O and Ge–O"}, {"frequency_cm-1": 822, "symmetry": "T2", "area_percent_of_strongest": 4, "kinetic_energy_and_motion": "O 81%; stretches Al–O and Ge–O"}, {"frequency_cm-1": 836, "symmetry": "T2", "area_percent_of_strongest": 3, "kinetic_energy_and_motion": "O 81%; stretches Al–O and Ge–O"}, {"frequency_cm-1": 861, "symmetry": "A1", "area_percent_of_strongest": 26, "kinetic_energy_and_motion": "O 100%; stretches Ge–O and Al–O"}, {"frequency_cm-1": 870, "symmetry": "E", "area_percent_of_strongest": 2, "kinetic_energy_and_motion": "O 91%; stretches Ge–O"}, {"frequency_cm-1": 909, "symmetry": "E", "area_percent_of_strongest": "<1", "kinetic_energy_and_motion": "O 79%, Al 18%; stretches Al–O and Ge–O"}], "optical_modes_by_where_symmetry_allows_them": {"Raman": "4A1 + 10E", "Raman and infrared": "18T2", "neither Raman nor infrared": "6A2 + 17T1"}, "mean_electronic_permittivity": 2.66}, "structure": {"cell": {"a": 8.725}, "sites": [["Li", "8e", 0.1897, 0.1897, 0.1897], ["Al", "6c", 0.25, 0.5, 0], ["Ge", "6d", 0.25, 0, 0.5], ["O", "24i", 0.0926, 0.3602, 0.6404], ["I", "2a", 0, 0, 0]], "relaxed_in": "r²SCAN", "starting_structure": "a calculated one from the Materials Project"}, "ground_state": {"method": "r²SCAN", "program": "dft", "energy_above_hull_meV_per_atom": 0, "magnetic_order": "none"}, "notes_on_the_results": {"notes": ["In the vibration at 521 cm⁻¹, with the largest move of an atom taken as 0.1 Å, the first-order changes of length include +0.04 Å for Ge–O (1.75 Å long), +0.05 Å for Al–O (1.75 Å long), −0.11 Å for Li–O (2.00 Å long) and +0.04 Å for Li–I (2.87 Å long).", "The remaining notes are on the crystal's structure and ground state.", "The competing phase LiI in space group P6_3mc has its ions in tetrahedra, and isn't the usual form, which is rock salt.", "The ground state's band edges weren't searched for again with spin–orbit coupling, so its gap with that may be too wide."]}, "run_times": {"this_property": ["r²SCAN DFPT Γ-point phonons, permittivity and Born charges with their ground state (46 atoms, 3×3×3 k-mesh, further k-points of its own for the field's response): 2.1 min on 16 vCPUs (Intel Xeon).", "r²SCAN DFPT Raman tensors and χ⁽²⁾ with their ground state (46 atoms, 2×2×2 k-mesh, 3×3×3 k-mesh for the density and further k-points of its own for the field's response): 4.9 min on 16 vCPUs (Intel Xeon).", "Together these used 1.9 vCPU-hours."]}}